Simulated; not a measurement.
{"formula": "K2Sn2O3", "space_group": "I2_13", "property": "second-order optical susceptibility", "method": {"name": "r²SCAN perturbation theory to third order, for the electrons at low frequency with the ions held", "program": "The DFT code, with our own scripts for the figures over directions", "known_error": "In our tests on 17 crystals with gaps over 1.5 eV in r²SCAN, a main entry was typically 15% from the one measured with infrared light and at worst 3 times it, in NaNO₂, and small entries were far rougher."}, "notes": ["The response has local fields but no excitons, and keeps r²SCAN's own gap, which is about 1.5 eV on its k-mesh, though a mesh can miss the band edges.", "d is half of χ⁽²⁾, in Voigt's notation with x, y and z along a, b and c. Symmetry, and Kleinman's at low frequency, gives the entries that aren't listed, and all change sign in the inverted crystal.", "A powder's d is Kurtz and Perry's root mean square over orientations, which ignores phase matching. The largest d is a size, without its sign.", "A direction in square brackets is a lattice vector's.", "The values leave out spin–orbit coupling.", "The remaining notes are on the crystal's structure and ground state.", "The gap in r²SCAN is typically 20 to 30% too narrow, by our tests."], "structure": {"cell": {"a": 8.362}, "sites": [["K", "8a", 0.0093, 0.0093, 0.0093], ["Sn", "8a", 0.2449, 0.2449, 0.2449], ["O", "12b", 0.2668, 0, 0.25]], "relaxed_in": "r²SCAN", "starting_structure": "a calculated one from the Materials Project"}, "values": {"powder_d_pm_per_V": 1.28, "largest_d_with_pump_and_harmonic_polarised_alike_pm_per_V": 1.74, "light_polarised_for_that_d": "along [111]", "d_pm_per_V": {"d14": -1.51}, "refractive_index": 2.141, "miller_ratio_pm_per_V": 0.028}, "ground_state": {"method": "r²SCAN", "program": "dft", "energy_above_hull_meV_per_atom": 0, "magnetic_order": "none"}, "notes_on_the_results": {"notes": ["Miller's ratio is the powder's d over the cube of the mean linear susceptibility. The run bounds its own numerical error at 0.01 pm/V in an entry of d."]}, "run_times": {"this_property": ["r²SCAN DFPT Raman tensors and χ⁽²⁾ with their ground state (14 atoms, 4×4×4 k-mesh, 7×7×7 k-mesh for the density and further k-points of its own for the field's response): 2.8 min on 16 vCPUs (Intel Xeon)."]}}